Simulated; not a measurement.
{"formula": "Ba2Pd6InSn", "space_group": "C2/m", "property": "relaxed structure and formation energy", "method": {"name": "r²SCAN", "program": "dft", "known_error": "On alloys and other crystals with few anions or none in our tests, it missed measured formation enthalpies by 0.05 eV per atom and volumes by 1.5% on average. Its competing phases and elements may have used any of our builds. Put on one zero, their energies agreed within 0.13 meV per atom in nine of ten, but about one magnetic run in fifty ended in another state."}, "notes": ["A learned potential took the relaxation's first steps, and DFT finished it. No distortion of lower symmetry was looked for, except any that an order of spins or orbitals brings, so the crystal may be unstable against one.", "The values with spin–orbit coupling rest on a further run, with no atom moved. All the others leave it out.", "The hull is built from a list of measured and predicted phases of these elements, in the same method. Most of those were relaxed by a learned potential and then loosely by DFT, which in a few left the potential's cell as it was.", "In our tests the cohesive energies of 22 transition metals missed by 0.4 eV per atom on average, and a compound carries its elements' errors in proportion.", "The states at the Fermi level are averaged over about 0.1 eV.", "A label such as Pd1 counts that element's sites, in the structure's order.", "Our list of phases has no other structure of this formula, so none was compared.", "r²SCAN puts grey tin, the reference for Sn, about 0.1 eV per atom too far below white tin, the metal (against the real difference in Mehl et al., arXiv:2010.07168). So a metal's formation energy can be about 0.1 eV too high for each Sn atom, as our fit to measured intermetallics also finds, with a wide scatter. That changes its energy above the hull only where elemental Sn is a competing phase."], "values": {"formation_energy_eV_per_atom": -0.612, "energy_above_hull_meV_per_atom": 54, "cohesive_energy_eV_per_atom": 4.05, "band_gap_eV": 0.0, "states_at_fermi_level_per_eV_per_atom": 0.35, "unenhanced_sommerfeld_coefficient_mJ_per_K2_per_mol_of_atoms": 0.82, "density_g_per_cm3": 7.95, "volume_Å3_per_atom": 23.96, "magnetic_order": "none", "formation_energy_with_spin_orbit_eV_per_atom": -0.609, "band_gap_with_spin_orbit_eV": 0.0, "states_at_fermi_level_with_spin_orbit_per_eV_per_atom": 0.35, "dimensions_of_bonding": 3, "is_polar": false, "nearest_neighbours_Å": {"Pd–Sn": 2.63, "Pd–In": 2.68, "Ba–Pd": 3.34}, "neighbours": {"Ba": "11 Pd at 3.34 to 3.68 Å, 2 In at 3.72 Å and 2 Sn at 3.74 Å", "Pd1": "1 Sn at 2.69 Å, 1 In at 2.70 Å, 4 Pd (2 at 2.71 and 2 at 2.73 Å) and 3 Ba (2 at 3.34 and 1 at 3.54 Å) [2 more Pd at 3.39 Å]", "Pd2": "1 Sn at 2.63 Å, 1 In at 2.68 Å, 4 Pd at 2.71 to 2.91 Å and 4 Ba at 3.43 to 3.68 Å", "In": "6 Pd (4 at 2.68 and 2 at 2.70 Å) and 4 Ba at 3.72 Å", "Sn": "6 Pd (4 at 2.63 and 2 at 2.69 Å) and 4 Ba at 3.74 Å"}, "lowest_mixture_of_other_formulas": [{"formula": "BaPd2Sn", "space_group": "Pmmn", "share_of_atoms": 0.4, "formation_energy_eV_per_atom": -0.755, "structure_is_from": "Alexandria"}, {"formula": "BaPd2", "space_group": "Fd-3m", "share_of_atoms": 0.3, "formation_energy_eV_per_atom": -0.648, "structure_is_from": "the Materials Project"}, {"formula": "Pd2In", "space_group": "Pnma", "share_of_atoms": 0.3, "formation_energy_eV_per_atom": -0.566, "structure_is_from": "the Materials Project"}], "energy_above_that_mixture_meV_per_atom": 54}, "structure": {"cell": {"a": 12.867, "b": 5.726, "c": 8.879, "beta": 132.92}, "sites": [["Ba", "4i", 0.2518, 0, 0.7977], ["Pd", "4i", 0.2494, 0, 0.3967], ["Pd", "8j", 0.0245, 0.2455, 0.2792], ["In", "2a", 0, 0, 0], ["Sn", "2d", 0, 0.5, 0.5]], "relaxed_in": "r²SCAN", "before_relaxation": {"source": "a calculated one from the Alexandria database", "space_group": "C2/m", "cell": {"a": 12.947, "b": 5.793, "c": 8.963, "beta": 132.88}, "sites": [["Ba", "4i", 0.2521, 0, 0.7955], ["Pd", "4i", 0.2497, 0, 0.3996], ["Pd", "8j", 0.0225, 0.246, 0.2771], ["In", "2a", 0, 0, 0], ["Sn", "2d", 0, 0.5, 0.5]]}}, "notes_on_the_results": {"notes": ["The formation energy is relative to bcc Ba, fcc Pd (ferromagnetic in r²SCAN, unlike the real metal; the moments lower that metal by about 10 meV per Pd atom), tetragonal In and grey Sn.", "No lower state came from starting with parallel spins."]}, "run_times": {"relaxation_and_ground_state": ["The learned potential PET-MAD, first guess at the structure, which DFT may not use (10 atoms): 16 s on 4 vCPUs (AMD EPYC).", "r²SCAN single point, 2 runs (10 atoms): 15 s (144 k-points, light settings) and 21 s (45 k-points, spin-polarised) on 4 vCPUs (AMD EPYC).", "r²SCAN single point, 3 runs (10 atoms): from 9 s (144 k-points, spin-polarised, light settings) to 13 s (360 k-points) on 16 vCPUs (AMD EPYC), summing to 32 s.", "r²SCAN relaxation (10 atoms, 180 k-points, 6 steps): 28 s on 16 vCPUs (AMD EPYC).", "r²SCAN single point with band energies (10 atoms, 180 k-points, bands at 276 k-points): 27 s on 16 vCPUs (AMD EPYC).", "r²SCAN single point with density of states (10 atoms, 75 k-points, 600-point k-mesh for the density of states): 17 s on 16 vCPUs (AMD EPYC).", "r²SCAN+SOC single point with density of states (10 atoms, 75 k-points, 600-point k-mesh for the density of states): 46 s on 16 vCPUs (AMD EPYC).", "Together these used 43 vCPU-minutes."]}}